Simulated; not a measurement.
{"formula": "Ca2RhAs2", "space_group": "C2/m", "property": "optical response and colour of a metal", "method": {"name": "r²SCAN", "program": "dft", "known_error": "In our tests on 21 metals, its reflectance near 633 nm missed the measured one by 4 percentage points in the median, but by 19 to 28 in copper, TiN and AuAl₂, and in an earlier test by 38 in VN."}, "notes": ["The spectrum is that of independent particles, without local fields or spin–orbit coupling. The free electrons' damping isn't calculated, but taken as 0.1 eV. The transitions between bands are smeared by 0.1 eV, and their lifetimes, which would smooth peaks and dips, are left out.", "A reflectance is a flat surface's at normal incidence, and the colour is that of its mirror reflection in daylight. They and ε are means over polarisations. The film is free-standing and has that mean ε, and the sunlight is AM1.5G. The sphere is far smaller than the wavelength, and a value for a range is a mean over photon energy.", "The lowest plasmon is taken as the first energy at which ε₁ rises through zero with an ε₂ under 2, or under 5 if that zero is sharp. The strongest peak of energy loss can lie far higher. Over 8 eV ε₁ often grazes zero, so the plasmon can be many eV wide, and another zero could have counted. Its energy hasn't been tested against measurement."], "structure": {"cell": {"a": 10.975, "b": 4.226, "c": 10.753, "beta": 120.28}, "sites": [["Ca", "4i", 0.0088, 0, 0.1679], ["Ca", "4i", 0.1676, 0, 0.6033], ["Rh", "4i", 0.2799, 0, 0.1102], ["As", "4i", 0.3419, 0, 0.9217], ["As", "4i", 0.4722, 0, 0.6407]], "relaxed_in": "r²SCAN", "starting_structure": "a calculated one from the Alexandria database"}, "values": {"unscreened_plasma_energy_of_free_electrons_eV": 2.29, "least_unscreened_plasma_energy_over_polarisations_eV": 1.45, "polarisation_of_plasmon_and_onset": "in the direction in which the crystal conducts best", "lowest_plasmon_eV": 15.01, "interband_onset_eV": null, "reflectance_percent": {"450 nm": 35, "550 nm": 38, "633 nm": 39, "650 nm": 42}, "permittivity_at_633_nm": {"ε1": 2.3, "ε2": 9.9}, "interband_ε2": {"0.5 eV": 26, "0.75 eV": 31, "1 eV": 17, "1.25 eV": 16, "1.5 eV": 15, "2 eV": 10, "3 eV": 7.7, "5 eV": 6.6}, "colour_CIELAB": {"L*": 68, "a*": 2, "b*": 4, "C*": 4}, "sunlight_absorbed_by_an_opaque_piece_percent": 56, "daylight_through_a_10_nm_film_percent": 42, "width_of_hyperbolic_range_eV": 0.0, "absorption_of_a_small_sphere_in_water_um2_per_um3": {"400 to 700 nm": 19, "700 to 1350 nm": 7.5}, "mean_interband_ε2_from_800_to_2500_nm": 21}, "ground_state": {"method": "r²SCAN", "program": "dft", "energy_above_hull_meV_per_atom": 85, "magnetic_order": "none"}, "notes_on_the_results": {"notes": ["The free electrons' plasma energy is 2.29 eV (2.7 at 15° from c, 2.5 along b and 1.5 at 46° from a). The plasmon is given for light polarised in the direction in which the crystal conducts best. That polarisation's ε₁ first rises through zero at 0.44 eV, but with an ε₂ of 33 that is too damped to count as a plasmon. The lowest zero that is sharp, or has little loss, is the plasmon at 15.01 eV.", "Up to 8 eV, the mean ε₂ of the transitions between bands has local peaks of 35 at 0.7 eV and 9.8 at 3.8 eV. For light polarised in the direction in which the crystal conducts best, the ε₂ of the transitions between bands is already over 1 at 0.3 eV, the lowest energy that is looked at, so no onset is given. A clear window, in which it stays under 1 just above the plasmon, is looked for only where the plasmon lies under 5 eV.", "At 633 nm, by axis, ε is −0.55 + 9.3i at 10° from a, 1.7 + 11i nearly perpendicular to the ab plane and 5.6 + 9.8i along b. Depending on the polarisation, the reflectance runs from 36 to 42%, a contrast of 7 points by the unrounded values.", "The absorption of a small sphere of it in water has no strong, clear peak between 0.5 and 5 eV, but rises to 58 μm² per μm³ by 5 eV. The sphere's plasmon needs ε₁ near −3.5 and a small ε₂.", "From 6.05 eV to 7.20 eV, ε₁ is negative for one polarisation and positive for another, and that is the widest of several such stretches. But to count as hyperbolic it has to be larger in size than ε₂ in both, and no such range is 0.05 eV wide. Within that stretch it comes nearest at 6.64 eV, where ε is −0.79 + 5.6i at 11° from a and 0.65 + 5.0i at 41° from c."]}, "run_times": {"this_property": ["r²SCAN single point with independent-particle optics (10 atoms, 300 k-points, 160 bands, k·p interpolation between the k-points): 59 s on 16 vCPUs (AMD EPYC)."]}}